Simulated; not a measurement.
{"formula": "Hf5Ru4In", "space_group": "P4/mmm", "property": "Mössbauer parameters", "of": {"nucleus": "99Ru"}, "method": {"name": "r²SCAN", "program": "dft", "known_error": "In our tests its isomer shifts missed 11 measured ones by 0.06 mm/s on average, of a range of 1.9."}, "notes": ["The parameters are for atoms at rest. Velocities are for the γ ray of 89.4 keV. The coupling is eQVzz, for the excited level's tabulated quadrupole moment Q of +231 mb (Stone, IAEA, INDC(NDS)-0833, 2021). A site's number counts its element's sites in the structure's order.", "The isomer shift is against Ru metal, from the density at the nucleus by a straight line that is fitted to the measured shifts of 11 sites. Four of those are complex ions, which we calculated in salts of our own choice. We haven't compared this nucleus's calculated couplings with measured ones.", "Spin–orbit coupling is left out, which can move the gradients at and beside Hf and In. In our tests it moved some heavy elements' by next to nothing, and Bi's in Bi₂Se₃ by over half."], "structure": {"cell": {"a": 3.194, "c": 17.582}, "sites": [["Hf", "1a", 0, 0, 0], ["Hf", "2g", 0, 0, 0.1855], ["Hf", "2g", 0, 0, 0.3716], ["Ru", "2h", 0.5, 0.5, 0.0923], ["Ru", "2h", 0.5, 0.5, 0.2782], ["In", "1d", 0.5, 0.5, 0.5]], "relaxed_in": "r²SCAN", "starting_structure": "a calculated one from the Alexandria database"}, "values": {"sites": {"Ru1": {"isomer_shift_mm_per_s": -0.07, "quadrupole_coupling_mm_per_s": 0.2, "Vzz_1e21_V_per_m2": 2.57, "asymmetry": 0, "Vzz_axis": "along c"}, "Ru2": {"isomer_shift_mm_per_s": -0.02, "quadrupole_coupling_mm_per_s": 0.12, "Vzz_1e21_V_per_m2": 1.58, "asymmetry": 0, "Vzz_axis": "along c"}}, "mean_isomer_shift_mm_per_s": -0.05}, "ground_state": {"method": "r²SCAN", "program": "dft", "energy_above_hull_meV_per_atom": 45, "magnetic_order": "none"}, "notes_on_the_results": {"notes": ["At Ru1, a coarser mesh of k-points changes the quadrupole coupling by 0.02 mm/s.", "At Ru2, a coarser mesh of k-points changes the quadrupole coupling by 0.01 mm/s.", "By Löwdin's projections, Ru1's d orbitals hold 7.42 electrons, and dxy + dx²−y² − (dxz + dyz)/2 − dz² is −0.01, with z along the axis of Vzz; Ru2's d orbitals hold 7.38 electrons, and dxy + dx²−y² − (dxz + dyz)/2 − dz² is −0.06, with z along the axis of Vzz. These counts move charge from anions to cations, so they compare only between sites with like neighbours, and to about 0.03 electron. A positive imbalance makes Vzz more positive, but uneven p orbitals, which aren't counted, often outweigh it."]}, "run_times": {"this_property": ["r²SCAN single point with electric field gradients (10 atoms, 2,166 k-points): 31 s on 16 vCPUs (Intel Xeon).", "r²SCAN single point with electric field gradients (10 atoms, 1,024 k-points): 73 s on 4 vCPUs (Intel Xeon).", "r²SCAN single point (10 atoms, 484 k-points): 37 s on 4 vCPUs (AMD EPYC).", "Together these used 16 vCPU-minutes."]}}